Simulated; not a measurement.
{"formula": "YCuTe2", "space_group": "P3m1", "property": "point defect", "of": {"defect": "Mg on Cu's site"}, "method": {"name": "HSE06 supercell at one k-point, with the atoms held where r²SCAN+rVV10 left them after a search in PBEsol, and corrected for its size", "program": "VASP 6.6.1, with our DFT code for the band gap and the permittivities, and pydefect 0.10.1 for the correction"}, "notes": ["Charges from +1 to −1 were calculated, in a supercell of 48 atoms whose images lie 11.0 Å apart. There, at one mean-value k-point, away from Γ, VASP relaxed eleven defect structures with PBEsol, and then, with r²SCAN+rVV10, the best at each charge that the defect held. A relaxation stops, often at its first step in the second functional, once it is predicted to gain under 4 meV more in the first or 8 meV in the second, and that gain is counted. One that runs out of steps may have up to 50 meV left. The size correction (after Kumagai and Oba) uses a static permittivity of 13.5 to 18.2 by axis.", "Only the nearest neighbours are listed, so longer bonds may be left out.", "A shallow level's depth isn't the hybrid's own, since the model takes its mass and permittivity from the study in r²SCAN.", "The remaining notes are on the crystal's structure and ground state.", "r²SCAN+rVV10 puts Cu's and Ag's filled d levels too high, so such a compound's gap is typically 0.6 to 1.1 eV too narrow, and can close.", "With spin–orbit coupling a gap in r²SCAN+rVV10 is usually too narrow, so it needn't be nearer the real one than the gap without."], "caution": "Some of these results are doubtful; see the notes after them.", "values": {"host_band_gap_eV": 1.13, "stable_charges": [1, 0], "transition_levels": [{"charges": "+1/0", "above_valence_band_eV": 1.1, "below_conduction_band_eV": 0.03, "kind": "shallow donor"}]}, "structure": {"cell": {"a": 4.323, "c": 6.856}, "sites": [["Y", "1a", 0, 0, 0], ["Cu", "1b", "1/3", "2/3", 0.3732], ["Te", "1b", "1/3", "2/3", 0.7523], ["Te", "1c", "2/3", "1/3", 0.2771]], "relaxed_in": "r²SCAN+rVV10", "starting_structure": "a calculated one from the Open Quantum Materials Database"}, "ground_state": {"method": "r²SCAN+rVV10", "program": "our DFT code", "energy_above_hull_meV_per_atom": 29, "magnetic_order": "none"}, "notes_on_the_results": {"notes": ["VASP then ran HSE06 on two of the defect's structures and on the perfect cell, with the atoms held. Those are the states that were stable in r²SCAN or might become so, and the hybrid hasn't tested any other charge. The valence-band top is the perfect cell's highest level, moved by r²SCAN's step from its k-point to the true top, and the gap of 1.1 eV is HSE06's by our DFT code. These values leave out spin–orbit coupling, which narrows the ground state's gap by 0.23 eV.", "As the Fermi level rises through the gap, the defect's charge goes from +1 to 0. (+1/0) is shallow: no deeper state of its electron was found, and a hydrogen-like model with a calculated band mass of 0.52 free-electron masses binds it by roughly 0.026 eV. No negative state was found to be stable in the gap.", "Counting from the valence-band top, the study from r²SCAN+rVV10's energies, in the same gap, has (+1/0) shallow, about 0.026 eV from the conduction-band bottom by a hydrogen-like model.", "At a charge of +1, it has 4 Te at 2.59 to 2.73 Å, where Cu had 4 Te at 2.59 Å, and lies 0.3 Å off the site.", "In HSE06 some of the charge is in a band at a charge of 0, so that state is left out.", "At a charge of −1 the extra electrons spread widely from each of the search's usual starting structures that settled in PBEsol, whose conduction band lies too low. So four distorted starting structures were relaxed again at a k-point where that band lies 0.08 eV higher. None gave a settled structure with those electrons localised in the gap. A DX centre isn't ruled out.", "These further numbers aren't settled. A state at a charge of 0 isn't counted, since some of the charge is in a band. If it is counted, then by HSE06's own states, at +1 and 0, (+1/0) lies 0.20 eV inside the conduction band. The energy of so spread an electron depends on the cell. At its one k-point, the perfect crystal's lowest empty level lies 0.45 eV above the conduction-band bottom, and the electron gains up to 0.10 eV by exchange with itself.", "The remaining notes are on the crystal's structure and ground state.", "Another structure of this formula, one from the Materials Project in space group P2/m, lies 7 meV per atom below the crystal."], "on_the_method": {"known_error": "Twenty donors' levels were 0.13 eV from measured ones on average, but the eight deeper than 0.1 eV were 0.3 off and the worst 1.2."}}, "run_times": {"this_property": ["Our DFT code, r²SCAN single point, 2 runs (4 atoms): 6 s (108 k-points) and 9 s (450 k-points) on 4 vCPUs (AMD EPYC).", "Our DFT code, r²SCAN single point with band energies, 3 runs (4 atoms, 243 k-points): from 10 s (bands at 12 k-points) to 15 s (bands at 142 k-points) on 4 vCPUs (AMD EPYC), summing to 36 s.", "Our DFT code, HSE06 single point with band energies (4 atoms, 196 k-points, bands at 3 k-points): 43 s on 16 vCPUs (AMD EPYC).", "Our DFT code, HSE06 single point (4 atoms, 196 k-points): 27 s on 16 vCPUs (AMD EPYC).", "Our DFT code, r²SCAN single point with band energies (4 atoms, 240 k-points, bands at 4 k-points): 5 s on 4 vCPUs (AMD EPYC).", "Our DFT code, r²SCAN DFPT Γ-point phonons, permittivity and Born charges with their ground state (4 atoms, 196 k-points, 700-point k-mesh for the density and further k-points of its own for the field's response): 81 s on 4 vCPUs (AMD EPYC).", "pydefect, finite-size charge corrections, 11 runs: 2 s each on 4 vCPUs (Intel Xeon), summing to 22 s.", "Its runs, timed or not, include those on the perfect crystal, and the semilocal search for the defect's structures."]}}